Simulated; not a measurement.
{"formula": "Ca2MnGe2", "space_group": "C2/m", "property": "altermagnetism and spin splitting", "method": {"name": "r²SCAN", "program": "dft", "known_error": "Its classing of a given order agreed with a second analysis for all 137 antiferromagnets in our tests, so it is as sure as the calculated order and structure."}, "notes": ["In the calculated order, spins are opposed in all of the Mn–Mn pairs at 3.27 Å and in none at 4.42 Å. The real crystal's pattern can be another.", "The remaining notes are on the crystal's structure and ground state.", "r²SCAN can give a metal moments that are too large, or that the real one lacks, and can choose the wrong order."], "caution": "The crystal's structure or ground state is in some doubt; see the notes after the results.", "structure": {"cell": {"a": 11.105, "b": 4.424, "c": 10.515, "beta": 119.56}, "sites": [["Ca", "4i", 0.0073, 0, 0.1784], ["Ca", "4i", 0.1815, 0, 0.6041], ["Mn", "4i", 0.2794, 0, 0.1264], ["Ge", "4i", 0.3628, 0, 0.9364], ["Ge", "4i", 0.4877, 0, 0.6184]], "relaxed_in": "r²SCAN", "starting_structure": "a calculated one from the Alexandria database"}, "values": {"is_altermagnet": false, "largest_spin_moment_within_a_sphere_μB": 3.86}, "ground_state": {"method": "r²SCAN", "program": "dft", "energy_above_hull_meV_per_atom": 50, "magnetic_order": "antiferromagnetic"}, "notes_on_the_results": {"notes": ["It isn't an altermagnet, since a translation takes one spin's atoms to the other's, which makes the two spins' bands the same at every k-point. None of the orders that were searched is one.", "The remaining notes are on the crystal's structure and ground state.", "Against the structure on which the magnetic orders were first compared, the lowest one's relaxation strains the crystal by up to 1.3% and shifts atoms by up to 0.09 Å."]}}